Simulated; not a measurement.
{"formula": "ScMg3Co8", "space_group": "P3m1", "property": "relaxed structure and formation energy", "method": {"name": "r²SCAN", "program": "dft", "known_error": "On magnetic metals in our tests, it missed measured formation enthalpies by 0.08 eV per atom and volumes by 2% on average. Its competing phases and elements may have used any of our builds. Put on one zero, their energies agreed within 0.13 meV per atom in nine of ten, but about one magnetic run in fifty ended in another state."}, "notes": ["A learned potential took the relaxation's first steps, and DFT finished it. No distortion of lower symmetry was looked for, except any that an order of spins or orbitals brings, so the crystal may be unstable against one.", "The hull is built from a list of measured and predicted phases of these elements, in the same method. Most of those were relaxed by a learned potential and then loosely by DFT, which in a few left the potential's cell as it was.", "In our tests the cohesive energies of 22 transition metals missed by 0.4 eV per atom on average, and a compound carries its elements' errors in proportion.", "The states at the Fermi level are averaged over about 0.1 eV.", "A label such as Mg1 counts that element's sites, in the structure's order.", "The formation energy is relative to hcp Sc (ferromagnetic in r²SCAN, unlike the real metal; the moments lower that metal by about 40 meV per Sc atom), hcp Mg and ferromagnetic fcc Co (lower in r²SCAN than its usual form).", "Our list of phases has no other structure of this formula, so none was compared.", "r²SCAN puts the magnetic metals Cr, Fe and Co too low in energy beside many of their compounds, so one that has been made can seem unstable, most of all where that element is among its competing phases. In our tests, the formation energies of CoSb, Co₂P, Zr₂Co, HfCo₂, FeGe, FeSi and Cr₃Si lay about 0.1 to 0.2 eV per atom above measured ones, but those of Pt's alloys with Cr or Fe (CrPt₃, FePt, FePt₃ and Fe₃Pt) lay about as far below.", "r²SCAN can give a metal moments that are too large, or that the real one lacks, and can choose the wrong order."], "values": {"formation_energy_eV_per_atom": -0.069, "energy_above_hull_meV_per_atom": 11, "cohesive_energy_eV_per_atom": 3.98, "band_gap_eV": 0.0, "states_at_fermi_level_per_eV_per_atom": 0.73, "unenhanced_sommerfeld_coefficient_mJ_per_K2_per_mol_of_atoms": 1.72, "density_g_per_cm3": 6.11, "volume_Å3_per_atom": 13.34, "magnetic_order": "ferromagnetic", "kind_of_order_is_decided_in_this_method": true, "net_moment_μB_per_formula_unit": 12.15, "dimensions_of_bonding": 3, "is_polar": true, "nearest_neighbours_Å": {"Co–Co": 2.37, "Mg–Co": 2.79, "Sc–Co": 2.83}, "neighbours": {"Sc": "12 Co (6 at 2.83, 3 at 2.84 and 3 at 2.85 Å) and 4 Mg (3 at 2.98 and 1 at 2.99 Å)", "Mg1": "12 Co (3 at 2.79, 3 at 2.82 and 6 at 2.86 Å), 3 Mg at 2.94 Å and 1 Sc at 2.99 Å", "Mg2": "12 Co (3 at 2.81 and 9 at 2.84 Å) and 4 Mg at 2.94 Å", "Mg3": "12 Co (6 at 2.82, 3 at 2.84 and 3 at 2.86 Å), 1 Mg at 2.94 Å and 3 Sc at 2.98 Å", "Co1": "6 Co (3 at 2.41 and 3 at 2.44 Å) and 6 Mg (3 at 2.82 and 3 at 2.84 Å) [icosahedron]", "Co2": "6 Co (3 at 2.43 and 3 at 2.44 Å), 3 Sc at 2.84 Å and 3 Mg at 2.84 Å [icosahedron]", "Co3": "6 Co at 2.37 to 2.46 Å, 4 Mg (1 at 2.81 and 3 at 2.86 Å) and 2 Sc at 2.83 Å [icosahedron]", "Co4": "6 Co (2 at 2.39, 2 at 2.44 and 2 at 2.45 Å), 5 Mg (1 at 2.79, 2 at 2.82 and 2 at 2.84 Å) and 1 Sc at 2.85 Å [icosahedron]"}, "lowest_mixture_of_other_formulas": [{"formula": "ScMgCo4", "space_group": "F-43m", "share_of_atoms": 0.5, "formation_energy_eV_per_atom": -0.159, "structure_is_from": "OQMD"}, {"formula": "Co", "share_of_atoms": 0.333}, {"formula": "Mg", "share_of_atoms": 0.167}], "energy_above_that_mixture_meV_per_atom": 11}, "structure": {"cell": {"a": 4.836, "c": 7.901}, "sites": [["Sc", "1a", 0, 0, 0], ["Mg", "1a", 0, 0, 0.3782], ["Mg", "1b", "1/3", "2/3", 0.4962], ["Mg", "1b", "1/3", "2/3", 0.8678], ["Co", "1c", "2/3", "1/3", 0.4324], ["Co", "1c", "2/3", "1/3", 0.9359], ["Co", "3d", 0.4968, 0.5032, 0.1859], ["Co", "3d", 0.8355, 0.1645, 0.6847]], "relaxed_in": "r²SCAN", "before_relaxation": {"source": "a calculated one from the Alexandria database", "space_group": "P3m1", "cell": {"a": 4.841, "c": 7.898}, "sites": [["Sc", "1a", 0, 0, 0], ["Mg", "1a", 0, 0, 0.3753], ["Mg", "1b", "1/3", "2/3", 0.4956], ["Mg", "1b", "1/3", "2/3", 0.8649], ["Co", "1c", "2/3", "1/3", 0.4301], ["Co", "1c", "2/3", "1/3", 0.9325], ["Co", "3d", 0.4957, 0.5043, 0.1833], ["Co", "3d", 0.837, 0.163, 0.6827]]}}, "notes_on_the_results": {"notes": ["The relaxed crystal is itself among the listed phases, one from Alexandria."]}, "run_times": {"relaxation_and_ground_state": ["The learned potential PET-OMat, first guess at the structure, which DFT may not use (12 atoms): 8 s on 4 vCPUs (AMD EPYC).", "r²SCAN single point, 2 runs (12 atoms, spin-polarised): 46 s (75 k-points) and 80 s (320 k-points, light settings) on 4 vCPUs (AMD EPYC).", "r²SCAN relaxation, 4 runs (spin-polarised): from 25 s (12 atoms, 288 k-points, 6 steps) to 69 s (24 atoms, 144 k-points, 10 steps) on 16 vCPUs (AMD EPYC), summing to 2.9 min.", "r²SCAN single point, 9 runs (12 atoms, 320 k-points, light settings): from 17 s to 72 s (spin-polarised) on 4 vCPUs (AMD EPYC), summing to 7.0 min.", "r²SCAN single point, 15 runs (spin-polarised): from 12 s (12 atoms, 384 k-points, light settings) to 84 s (24 atoms, 160 k-points, light settings) on 16 vCPUs (AMD EPYC), summing to 7.8 min.", "r²SCAN single point with band energies (12 atoms, 700 k-points, bands at 190 k-points, spin-polarised): 35 s on 16 vCPUs (AMD EPYC).", "Together these used 3.6 vCPU-hours."]}}